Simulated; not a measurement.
{"formula": "Zn2CrN3", "space_group": "Cmc2_1", "property": "Bader charges", "method": {"name": "r²SCAN, with Bader's analysis of the density", "program": "our DFT code", "known_error": "In our tests on over 100 crystals, our DFT code's and VASP's mean charges of an element differed by 0.01 e in the median, and by about 0.3 e at most, in perchlorates, where our DFT code's match a calculation with all the electrons."}, "notes": ["A Bader charge is not an oxidation state: in a salt it's usually smaller, and in an alloy it also counts how the atoms share the space.", "Our own script averages the atoms' charges, and gives any maximum of the density on a bond between two like atoms of a non-metal or metalloid to those atoms.", "Electrons between the atoms, as in an electride, count as an atom's unless the density has a maximum there.", "The remaining notes are on the crystal's structure and ground state.", "r²SCAN can give a metal moments that are too large, or that the real one lacks, and can choose the wrong order."], "caution": "The crystal's structure or ground state is in some doubt; see the notes after the results.", "structure": {"cell": {"a": 9.479, "b": 5.532, "c": 5.164}, "sites": [["Zn", "8b", 0.1638, 0.1659, 0], ["Cr", "4a", 0, 0.3333, 0.4866], ["N", "4a", 0, 0.3598, 0.8442], ["N", "8b", 0.1535, 0.183, 0.3928]], "relaxed_in": "r²SCAN", "starting_structure": "a calculated one from the Materials Project"}, "values": {"mean_charges_e": {"Zn": 1.16, "Cr": 1.79, "N": -1.37}, "mean_basin_volumes_Å3": {"Zn": 10.4, "Cr": 8.0, "N": 13.0}}, "ground_state": {"method": "r²SCAN", "program": "our DFT code", "energy_above_hull_meV_per_atom": 42, "magnetic_order": "ferromagnetic"}, "notes_on_the_results": {"notes": ["The remaining notes are on the crystal's structure and ground state.", "The ground state's bands, in r²SCAN, touch or overlap only slightly, and that functional can close a real gap."]}, "run_times": {"this_property": ["Our DFT code, r²SCAN single point with Bader charges (12 atoms, 672 k-points, spin-polarised): 36 s on 16 vCPUs (AMD EPYC)."]}}